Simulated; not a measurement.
{"formula": "MnRhGe", "space_group": "P6_3/mmc", "property": "orbital make-up of the electronic states", "method": {"name": "r²SCAN, with Löwdin's projections of the states", "program": "our DFT code", "known_error": "In our tests on 61 crystals, our DFT code and VASP agreed within 0.05 eV on a centre and 1 point on a share nine times in ten, but another choice of orbitals often changes a share by 10 to 60% of itself, and typically moves a centre by 0.1 eV, or by 0.3 for an early metal's d and 0.7 for a metal's p."}, "notes": ["Our DFT code projects the states on free atoms' orbitals, made orthogonal by Löwdin's method, and our own script averages over energy, so counts and shares are approximate.", "A shell's centre is the mean energy of the middle 80% of its filled states, over all its element's atoms, and its marks are the means around their 10% and 90% points. Its count includes its share of the bonds, so a formally empty shell has one too.", "Energies are from the Fermi level, and states are counted down to −12 eV, or −17 for Ge 4s and Ge 4p. A shell may have gaps between its marks, so its centre is a mean and needn't be a level. Weight in a distant band can pull a mark far out, and the centre too.", "Densities of states are of both spins, and are converged to about 5%, except beside narrow peaks and in dips. Those at the Fermi level are averaged over about 0.1 eV, so beside a steep edge they take in its tail.", "The rest of the states lies in shells that aren't named, such as most elements' outer s, or in no orbital, as between the atoms. Most metals' empty p shells aren't projected on, so their neighbours' counts and shares take in part of that weight.", "The remaining notes are on the crystal's structure and ground state.", "The crystal lies 69 meV per atom above another structure of this formula, a measured one (COD 1535989) in space group Ima2.", "r²SCAN can give a metal moments that are too large, or that the real one lacks, and can choose the wrong order.", "r²SCAN's large moments on Mn made several metals' volumes over 5% too large in our tests."], "structure": {"cell": {"a": 4.259, "c": 5.497}, "sites": [["Mn", "2a", 0, 0, 0], ["Rh", "2c", "1/3", "2/3", 0.25], ["Ge", "2d", "1/3", "2/3", 0.75]], "relaxed_in": "r²SCAN", "starting_structure": "a guess, made by putting other elements into a known structure and scaling its cell"}, "values": {"filled_shells": {"Mn 3d": {"electrons_per_atom": 5.6, "centre_eV": -3.23, "lower_mark_eV": -5.1, "upper_mark_eV": -1.5}, "Rh 4d": {"electrons_per_atom": 8.5, "centre_eV": -3.06, "lower_mark_eV": -5.4, "upper_mark_eV": -1.2}, "Ge 4s": {"electrons_per_atom": 1.4, "centre_eV": -9.89, "lower_mark_eV": -11.1, "upper_mark_eV": -5.3}, "Ge 4p": {"electrons_per_atom": 3.0, "centre_eV": -4.31, "lower_mark_eV": -6.4, "upper_mark_eV": -1.0}}, "states_at_the_fermi_level_per_eV_per_atom": 0.42, "mean_states_per_eV_per_atom_in_ranges_from_the_fermi_level": {"−1.5 to 0 eV": 0.52, "−0.3 to 0 eV": 0.46, "0 to 0.3 eV": 0.4, "0 to 1.5 eV": 0.51}, "shares_at_the_fermi_level_percent": {"Rh 4d": 37, "Ge 4p": 25, "Mn 3d": 25, "Ge 4s": 3, "the rest": 10}, "states_at_the_fermi_level_per_eV_per_atom_of_its_element": {"Mn 3d": 0.31, "Rh 4d": 0.47, "Ge 4s": 0.039, "Ge 4p": 0.31}}, "ground_state": {"method": "r²SCAN", "program": "our DFT code", "energy_above_hull_meV_per_atom": 69, "magnetic_order": "ferromagnetic"}, "notes_on_the_results": {"notes": ["Within 1.5 eV of the Fermi level the density of states, per eV and atom and averaged over about 0.1 eV, is highest (0.89) at the lower end of that range. Within 1.5 eV of the Fermi level it is lowest (0.37) at −0.65 eV."]}, "run_times": {"this_property": ["Our DFT code, r²SCAN single point with density of states (6 atoms, 700 k-points, 3,888-point k-mesh for the density of states, spin-polarised): 35 s on 16 vCPUs (Intel Xeon)."]}}